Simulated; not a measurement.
{"film": "Ru", "face": "Ru(10-11)", "precursor": "Ru(dmbd)(CO)3", "co_reactants": ["H2"], "abbreviations": {"dmbd": "2,3-dimethylbutadiene, C6H10"}, "about": "A calculated cycle of thermal atomic layer deposition (ALD), in growth on one face of the film itself, so it says nothing of nucleation on another material. Its values are calculated, and use a measurement only where they say so. The precursor and the process may never have been tried, and volatility wasn't calculated. * marks an adsorbed species, (g) a gas and (s) a solid. Formulas show which atoms are joined, and no multiple bonds.", "caveat": "In rev-vdW-DF2's tests of this slab with Cl, CO and an adatom, a finer k-mesh than the energies' moved an energy of adsorption by up to 0.02 eV (1.0%), a wider cell (where the site was the same) by 0.008 eV (0.4%), and more held layers by 0.09 eV (4.8%), where the percentages are of those energies' mean size.", "series": ["Thermal ALD on Ru(10-11) with H2, in which the metal's precursor changes", "Thermal ALD on Ru(10-11) from Ru(dmbd)(CO)3, in which the co-reactant changes", "Thermal ALD from Ru(dmbd)(CO)3 and H2, in which the film or its face changes"], "conditions": "Ru(dmbd)(CO)3 at 10 Pa for 2 s, then H2 at 100 Pa for 10 s, each followed by 5 s in vacuum.", "method": {"slab": "The slab was cut from the crystal at rev-vdW-DF2's lattice (a = 2.711, c = 4.276 Å), and is 6.5 Å thick, with its lowest 50% of atoms held. In rev-vdW-DF2 its surface energy is 10% above that of the lowest face that was tried, (0001).", "dft": "Plane-wave PAW DFT in our DFT code. Each adsorbed fragment and each step was calculated alone on a slab about 11 to 14 Å wide. Learned potentials proposed poses and paths, and rev-vdW-DF2 gave the structures and the adsorbates' harmonic vibrations. r²SCAN+rVV10, optB88-vdW and RPBE are single points on those. optB88-vdW is close kin to rev-vdW-DF2, so their agreement shows little. RPBE has no dispersion, and can leave a molecule unbound on those structures, which acts as a false barrier to its landing, so its kinetics means little for bulky precursors.", "network": "The steps were listed by rule: the loss of each ligand, the scissions of small fragments, chosen transfers of H and of ligands, and the ways to volatile products. A step outside that list may be faster. A metal complex or silane that any of our cycles doses is taken only in the pose in which it lands, even where a step makes it on the face. Some have a form that is lower by 0.2 to about 2 eV, so such a step can be far too slow. A larger ligand breaks down only by the one or two routes that a rough search with the learned potential PET-MAD found easiest, and takes H in one order. That choice matters: for one Ru precursor, adding other cycles' carbon fragments cut the growth 7 to 600 times, and the precursor's own deposition thousands of times.", "rates": "Harmonic transition-state theory, on the adsorbates' own modes less a saddle's lowest, with those under 50 cm⁻¹ raised to that, and ideal gases with their full entropy. There's no tunnelling, and equivalent paths count once. Diffusion and a molecule's landing in its adsorbed state are assumed to have no barrier. An atom joins or leaves a solid, with no barrier, as a bare adatom. On a flat face a lone one usually lies well above the solid, so the last ligand may leave more easily at a real step or island. A metal atom can also do so with one of the face's O, as at a kink, and in a further run with one halogen. Either can give etching, which may or may not be real. Where DFT's layers of a compound film's own elements, or of Al or Zn, gather into islands, atoms also pass straight between those and the solids, which can speed etching as well as growth, though a step's values are a lone adatom's. Other atoms first have to leave theirs.", "simulation": "Our own mean-field rate equations, with 15 sites a nm² and nothing fitted to measurements, ran from the clean face for up to 100 cycles. Residues can go on building up for thousands, so even a growth that isn't marked as still changing may later fall, or stop. By-products never return, one with a metal, Si or B but no C or H leaves no faster than its vapour pressure in that functional allows (where it isn't also a reactant, and the calculated solids and 100 Pa of O2 can make it up; RPBE's is often many powers of ten above the others', and can give false etching), and the face keeps its structure. In a cycle, residues stay on top and block the face, and a solid that their chemical potentials favour is only noted. The precursor was also run by itself, on the steps that all its cycles on this face share, and once more with its metal's carbides, nitrides, oxides and phosphides free to grow and one atomic layer of the film within reach. Any carbon of its own can also become graphite, with no barrier, in a third such run, and in no other. In those three its own O, and its N except on a nitride, are crowded as its other fragments are. No other solid has a surface of its own, so the model can miss the growth of an oxide that ends a real window. The cycles ended sooner only where they repeated exactly, or were very slow to integrate. Any others are marked as still changing if their deposit varied by over 5% plus 0.005 atoms a nm² in the last 30, unless they swing. A swing's mean can depend on the time steps. Bare foreign adatoms that are under 1e-20 a site name no solid, unless the face also holds islands of them, or bare carbon chains.", "crowding": "A fragment's binding weakens as in DFT's layers of it, or of one with the same two or more atoms other than H, and steeply beyond the densest, which a small cell can make too sharp for a large ligand. Any other, and NH3, is raised by the layer's spreading pressure times its van der Waals footprint, and if it's volatile by at most its binding. Any attraction in DFT's layers is left out, unless single atoms gather into islands. A gas with a calculated vapour pressure counts as volatile above 1e-4 Pa, a sharp switch that can itself start or stop the growth. Only this cycle's own layers lend their curves, so another cycle on this face may crowd the same fragment differently. A molecule that may lie on top of the layer takes almost no room, so one that evaporates slowly can pile up past a layer. A metal complex's saddle is raised as its reactants are, and any other by the mean of its two sides. There are no hydrogen bonds between unlike species, so NH3 and H2O are hindered too much. In 5678 of our rev-vdW-DF2 calculations of a fragment or a saddle in a layer of another, made after this rule was chosen, the mean rise was 0.52 eV, and 0.80 eV by this rule, whose mean error was 0.50 eV (77% of the rises' mean size). 40% of those layers were of O, CO, Cl or F, and 75% on pure metals. A full layer can jam, since a step's products need their whole size in it, which can give a false lack of growth. Growth can be very sensitive to those sizes: making one residue 7% smaller cut one cycle's a hundredfold, and giving fragments that differ only in H their own sizes, in place of one, moved some onsets by over 200 K, in several functionals alike. The model also assumes that H crowds only H, that bare metal atoms crowd only each other, that a co-reactant's own O, N, halogen, Si, B, Al or Zn species crowd only each other (but for O beside a halide or oxide precursor), and that all the rest crowd each other. In DFT's layers those groups do crowd each other. The assumption stands in for a real layer's defects and for reactions on top of it, so the groups' amounts can add up to more than a real face holds. One further run has a single group. Where a layer was calculated in two cells, and its lone fragment binds more strongly in the wider one than in the narrower, that gain is left out, as is any smaller repulsion."}, "checks_against_measurements": ["This model missed our pass mark against published processes (70% of each outcome right, and temperatures within 50 K, better than guessing their median and 75% in order). So did an earlier version, whose cases guided its changes. It ran at its own doses, on flat faces, and is fitted to no case, but wasn't built blind to any. Growth counted, self-limited or not, at any temperature that the paper tried, unless one foreign solid stayed favoured. The figures are rev-vdW-DF2's. Its new cases are too few for a pass. Of 6 processes that grew the metal, it grew it in 3, but all of those are just old cases with one more dose. In 6 that grew an oxide or a nitride, it grew no metal, but nothing else either. For 7 precursors, its temperatures of decomposition were a mean 219 K from the published ones (42% of the absolute temperature; +162 K with its sign), or 120 K (23%; +40 K) if their carbon can become graphite, against 85 K for guessing their median. Many of the published ones are only upper bounds, and one is disputed. On the old cases, which are no test of the changes, it grew the metal in 19 of the 24 that did (RPBE in 4, and rev-vdW-DF2 in 2 if every adsorbate crowds every other), and wrongly in 3 of the 11 that didn't. It was off by 78 K (16%; +58 K) in 18 lowest reported temperatures of growth, against 47 K for guessing, and by 267 K (50%; +255 K) in 8 of decomposition, or 126 K (24%; +37 K) with graphite, against 86 K. Temperatures outside 50 to 650 °C count as those ends, and without graphite 9 of the 15 precursors didn't decompose below 650 °C. Most of the processes that grew the metal burn the ligands of Ru, Rh or Ir, and none confirms the model's growth from a chloride, or of a silicide or an aluminide.", "The model also missed our pass mark on published processes for Co, Cu, Ni, Pt, W and four nitrides, with no silicide or aluminide among them. They were listed beforehand, but the model was then changed after runs on closely related cycles, and a few weren't calculated. In rev-vdW-DF2 it grew the metal in 13 of 15 that did (7 if every adsorbate crowds every other, and 4 in RPBE), though two of those were only a Cu precursor's own decomposition. The count stayed at 13 until more of nitrogen's steps were added, which made it 14, but that came after these results had been seen, so the gain is no test. It grew the metal in just 2 of 12 more that had been set aside as poorer tests. It grew a conducting nitride in 2 of 10 that did, and only from 450 °C. Of 28 that gave an oxide, another nitride or nothing, it wrongly grew the conductor in 11 (4 with that crowding), and nothing in 14. With O₂ or O₃ as the only co-reactant, all 12 processes of Co, Cu, Ni and W really gave oxides, but it gave the metal in 7. It was off by a mean 122 K (23% of the absolute temperature; +89 K with its sign) in 11 lowest reported temperatures of growth, most of all on the nitrides, against 79 K for guessing their median. In 11 temperatures of decomposition, many only bounds and none on Cu or Ni, it was off by 264 K (51%; +264 K), or 135 K (26%; +84 K) with graphite, against 66 K. Those figures count as 650 °C the 2 that didn't grow below that, and the 7 that didn't decompose (1 with graphite).", "Against the tabulated enthalpies of 26 whole reactions of 12 precursors (halides, carbonyls and RuO₄), for each molecule of precursor, the mean absolute error was 1.57 eV (47% of the mean size) in rev-vdW-DF2, 1.59 (47%) in r²SCAN+rVV10, 1.94 (57%) in optB88-vdW and 1.76 (52%) in RPBE. Every one was too far uphill in every method, so the methods' spread doesn't show this error. VASP repeated three of them in all but RPBE, and was a further 0.05 to 0.36 eV uphill (2% to 13% of the error). In rev-vdW-DF2, 93 differences between them of over 0.3 eV (5.1 on average) were 15% off, and 95% had the right sign. So rev-vdW-DF2 missed our pass mark (0.5 eV and 15%). For 3 that burn two precursors' ligands, the mean absolute error was 5.53 eV (8.9% of the mean size) in rev-vdW-DF2, 4.46 (7.1%) in r²SCAN+rVV10, 5.67 (9.1%) in optB88-vdW and 4.88 (7.8%) in RPBE. So rev-vdW-DF2 missed our pass mark (the same).", "Against 15 barriers of small molecules on Ru, Rh, Ir and NiAl, derived from measurements (three are those of functionals that match molecular beams, one of them RPBE), the mean absolute error was 0.41 eV (46% of the mean size) in rev-vdW-DF2, 0.50 (55%) in r²SCAN+rVV10, 0.35 (39%) in optB88-vdW and 0.16 (18%) in RPBE. On average rev-vdW-DF2 put the 7 from the gas 0.56 eV (77%) too low, the 5 splittings on the surface 0.29 eV (31%) too low and the 3 recombinations 0.28 eV (22%) too high. In rev-vdW-DF2, 29 differences between them of over 0.2 eV (0.87 on average) were 58% off, and 86% had the right sign. So rev-vdW-DF2 missed our pass mark (0.2 eV and 25%, with differences under 50% off and 85% right in sign). RPBE met it. Trends between faces are barely tested. No measured case had a halogen, a precursor or a large ligand, or was on Mo or a silicide.", "Against 9 binding energies of H, O and small molecules on Ru, Rh and Ir, derived from measurements, the mean absolute error was 0.33 eV (29% of the mean size) in rev-vdW-DF2, 0.49 (43%) in r²SCAN+rVV10, 0.33 (29%) in optB88-vdW and 0.29 (25%) in RPBE. In rev-vdW-DF2, all of them were too strong. RPBE's error is mostly that of NH₃ and two alkanes, which it binds too weakly or not at all. In rev-vdW-DF2, 7 differences between them of over 0.2 eV (0.61 on average) were 25% off, and 100% had the right sign. So rev-vdW-DF2 missed our pass mark (0.2 eV and 25%, with differences under 50% off and 85% right in sign). Trends between faces are barely tested. No measured case had a halogen, a precursor or a large ligand, or was on Mo or a compound."], "this_network": {"fragments": 61, "steps": {"with a saddle": 84, "with no saddle on their lowest proposed path": 2, "with an estimated top": 2}, "layers": 11}, "how_steps_are_given": "Each functional's list is the reaction energy and the barrier (electronic, in eV), and log10 of the rate constant per second at 200, 300 and 400 °C. All are for the bare face, and count from reactants that lie apart, so crowding changes them. A rate is the constant times each reactant's coverage, and a landing's is for one site at its dose's pressure. The bonds and the prefactor are rev-vdW-DF2's, and the prefactor goes with the electronic barrier at 300 °C. The lists of fastest steps rank only scissions, chosen transfers and desorption, and not additions or most other reverse steps, which may be faster.", "cycle": {"simulation": "rev-vdW-DF2's at 300 °C", "outcome": "self-limited growth, with solid C favoured", "its last cycle's balance for each Ru atom, to two figures, without traces but with side reactions, which an endless supply of gas can make huge": "Ru(dmbd)(CO)3(g) + 1.1 H2(g) → Ru(s) + 2.9 C2H4(g) + 3 CO(g) + 0.12 CH4(g)", "route": "One closed route along that cycle's net flows, for one unit of Ru. Others run beside it, so its net reaction needn't be the balance.", "net": {"reaction": "Ru(dmbd)(CO)3(g) + H2(g) → Ru(s) + 3 C2H4(g) + 3 CO(g)", "electronic energy, and free energy at 200, 300 and 400 °C with each gas at 1 bar, in eV": {"rev-vdW-DF2": [4.12, 0.91, 0.29, -0.33], "r²SCAN+rVV10": [4.41, 1.21, 0.58, -0.03], "optB88-vdW": [3.98, 0.77, 0.15, -0.47], "RPBE": [3.24, 0.04, -0.59, -1.21]}, "agreement": "The functionals disagree on the sign at 300 °C, where they differ by up to 1.17 eV, or 291% of its mean size.", "by_other_methods": {"about": "Enthalpy at 298 K, partly from measurement. The gases and the solid's free atoms are in each method, in Gaussians, with rev-vdW-DF2's vibrations. The atoms condense by their elements' measured enthalpies of sublimation (CRC Handbook, 2000), and a compound forms from its elements in rev-vdW-DF2. It has no spin–orbit coupling, whose lowering of a heavy atom would put deposition further downhill. No rate or simulation uses it. Against the tabulated enthalpies of 12 reductions of gaseous halides and oxides by H₂, the mean absolute error was 0.46 eV (20% of the mean size) in ωB97M-V, 0.55 (23%) in ωB97M(2) and 0.35 (15%) in CCSD(T). So ωB97M-V missed our pass mark (0.5 eV and 15%). On the 26 reactions by which the slabs' methods were checked, the mean absolute error was 0.72 eV (21% of the mean size) in ωB97M-V, 0.85 (25%) in ωB97M(2) and 0.32 (9.4%) in CCSD(T). On the 3 that burn ligands, the mean absolute error was 1.68 eV (2.7% of the mean size) in ωB97M-V, 1.68 (2.7%) in ωB97M(2) and 0.32 (2.1%) in CCSD(T) (on the 1 that gave a value). No scored case had Rh or Ir.", "enthalpy_at_25_°C_eV": {"CCSD(T)": 2.99, "ωB97M-V": 2.51, "ωB97M(2)": 3.52}}}, "doses": [{"dose": "Ru(dmbd)(CO)3", "sum": "Ru(dmbd)(CO)3(g) → Ru(s) + 2 CHCC* + 3 CO(g) + 4 H2(g)", "steps": [{"step": "Ru(dmbd)(CO)3(g) → Ru(dmbd)(CO)3*", "rev-vdW-DF2": [-4.44, 0.0, 3.7, 3.7, 3.6], "r²SCAN+rVV10": [-5.17, 0.0, 3.7, 3.7, 3.6], "optB88-vdW": [-4.16, 0.0, 3.7, 3.7, 3.6], "RPBE": [-1.48, 0.0, 3.7, 3.7, 3.6]}, {"step": "Ru(dmbd)(CO)3* → Ru(CH3C(CH)C(CH2)CH3)(CO)3* + H*", "rev-vdW-DF2": [-0.53, 0.3, 11.3, 11.6, 11.9], "r²SCAN+rVV10": [-0.51, 0.32, 11.1, 11.5, 11.8], "optB88-vdW": [-0.48, 0.36, 10.7, 11.1, 11.5], "RPBE": [-0.52, 0.31, 11.2, 11.6, 11.9], "bonds_at_the_saddle": "C–H 1.55 Å", "log10_prefactor": 14.3}, {"step": "Ru(CH3C(CH)C(CH2)CH3)(CO)3* → Ru(CO)3* + CH3C(CH)C(CH2)CH3*", "rev-vdW-DF2": [-0.28, 0.26, 9.6, 9.9, 10.2], "r²SCAN+rVV10": [-0.39, 0.19, 10.3, 10.5, 10.7], "optB88-vdW": [-0.14, 0.3, 9.0, 9.5, 9.8], "RPBE": [-0.14, 0.3, 9.1, 9.5, 9.9], "bonds_at_the_saddle": "Ru–C 2.91 Å", "log10_prefactor": 12.2}, {"step": "CH3C(CH)C(CH2)CH3* → CH3C(CH)C(CH)CH3* + H*", "rev-vdW-DF2": [-0.57, 0.3, 10.6, 11.0, 11.3], "r²SCAN+rVV10": [-0.65, 0.31, 10.4, 10.9, 11.2], "optB88-vdW": [-0.48, 0.33, 10.3, 10.8, 11.1], "RPBE": [-0.52, 0.28, 10.8, 11.2, 11.5], "bonds_at_the_saddle": "C–H 1.56 Å", "log10_prefactor": 13.7}, {"step": "CH3C(CH)C(CH)CH3* → CH3C(C)C(CH)CH3* + H*", "rev-vdW-DF2": [-0.65, 0.3, 10.9, 11.3, 11.6], "r²SCAN+rVV10": [-0.7, 0.3, 10.9, 11.3, 11.7], "optB88-vdW": [-0.59, 0.32, 10.7, 11.1, 11.5], "RPBE": [-0.66, 0.29, 11.0, 11.4, 11.7], "bonds_at_the_saddle": "C–H 1.59 Å", "log10_prefactor": 14.0}, {"step": "CH3C(C)C(CH)CH3* → CH3C(C)C(C)CH3* + H*", "rev-vdW-DF2": [-0.52, 0.43, 9.8, 10.4, 10.9], "r²SCAN+rVV10": [-0.61, 0.46, 9.5, 10.2, 10.7], "optB88-vdW": [-0.46, 0.44, 9.6, 10.3, 10.8], "RPBE": [-0.47, 0.4, 10.1, 10.7, 11.1], "bonds_at_the_saddle": "C–H 1.64 Å", "log10_prefactor": 14.2}, {"step": "CH3C(C)C(C)CH3* → CH3C(C)C(C)CH2* + H*", "rev-vdW-DF2": [0.09, 0.85, 4.7, 6.0, 7.0], "r²SCAN+rVV10": [0.02, 0.86, 4.7, 6.0, 7.0], "optB88-vdW": [0.19, 0.93, 3.9, 5.4, 6.4], "RPBE": [0.35, 0.97, 3.4, 5.0, 6.1], "bonds_at_the_saddle": "C–H 1.52 Å", "log10_prefactor": 13.5}, {"step": "CH3C(C)C(C)CH2* → CH3C(C)C(C)CH* + H*", "rev-vdW-DF2": [0.01, 0.69, 7.3, 8.4, 9.1], "r²SCAN+rVV10": [-0.06, 0.69, 7.3, 8.4, 9.1], "optB88-vdW": [0.14, 0.8, 6.1, 7.4, 8.3], "RPBE": [0.12, 0.79, 6.3, 7.5, 8.4], "bonds_at_the_saddle": "C–H 1.65 Å", "log10_prefactor": 14.4}, {"step": "CH3C(C)C(C)CH* → CH2C(C)C(C)CH* + H*", "rev-vdW-DF2": [-0.25, 0.52, 8.2, 8.9, 9.4], "r²SCAN+rVV10": [-0.32, 0.52, 8.2, 8.9, 9.5], "optB88-vdW": [-0.15, 0.62, 7.1, 8.0, 8.7], "RPBE": [-0.04, 0.72, 6.1, 7.2, 8.0], "bonds_at_the_saddle": "C–H 1.53 Å", "log10_prefactor": 13.5}, {"step": "CH2C(C)C(C)CH* → CH2CC* + CHCC*", "rev-vdW-DF2": [-0.16, 0.86, 5.0, 6.5, 7.6], "r²SCAN+rVV10": [-0.31, 0.87, 4.9, 6.4, 7.5], "optB88-vdW": [-0.21, 0.84, 5.1, 6.7, 7.7], "RPBE": [-0.28, 0.86, 5.0, 6.5, 7.6], "bonds_at_the_saddle": "C–C 2.05 Å", "log10_prefactor": 14.1}, {"step": "Ru(CO)3* → Ru(CO)2* + CO*", "rev-vdW-DF2": [-0.7, 0.04, 12.7, 12.8, 12.9], "r²SCAN+rVV10": [-0.81, 0.02, 13.0, 13.1, 13.1], "optB88-vdW": [-0.61, 0.0, 13.0, 13.1, 13.1], "RPBE": [-0.59, 0.0, 13.0, 13.1, 13.1], "bonds_at_the_saddle": "Ru–C 2.80 Å", "log10_prefactor": 13.2}, {"step": "Ru(CO)2* → Ru(CO)* + CO*", "rev-vdW-DF2": [-0.04, 0.39, 9.2, 9.9, 10.4], "r²SCAN+rVV10": [0.04, 0.43, 8.7, 9.5, 10.1], "optB88-vdW": [-0.06, 0.31, 9.9, 10.5, 11.0], "RPBE": [-0.16, 0.25, 10.6, 11.1, 11.4], "bonds_at_the_saddle": "Ru–C 3.05 Å", "log10_prefactor": 13.3}, {"step": "CH2CC* → CHCC* + H*", "rev-vdW-DF2": [-0.24, 0.49, 9.4, 10.1, 10.6], "r²SCAN+rVV10": [-0.31, 0.49, 9.4, 10.1, 10.6], "optB88-vdW": [-0.12, 0.59, 8.3, 9.2, 9.8], "RPBE": [-0.1, 0.61, 8.2, 9.1, 9.7], "bonds_at_the_saddle": "C–H 1.56 Å", "log10_prefactor": 14.4}, {"step": "Ru(CO)* → Ru* + CO*", "rev-vdW-DF2": [-0.08, 0.18, 10.7, 11.1, 11.4], "r²SCAN+rVV10": [-0.01, 0.2, 10.5, 10.9, 11.2], "optB88-vdW": [-0.09, 0.08, 11.8, 12.0, 12.1], "RPBE": [-0.09, 0.04, 12.2, 12.3, 12.4], "bonds_at_the_saddle": "Ru–C 2.91 Å", "log10_prefactor": 12.7}, {"step": "CO* → CO(g)", "times": "3", "rev-vdW-DF2": [2.19, 2.19, -6.9, -2.9, -0.2], "r²SCAN+rVV10": [2.37, 2.37, -8.8, -4.5, -1.5], "optB88-vdW": [2.07, 2.07, -5.6, -1.8, 0.7], "RPBE": [1.63, 1.63, -0.9, 2.0, 4.0], "log10_prefactor": 16.3}, {"step": "2 H* → H2*, with no saddle by assumption", "times": "4", "note": "Many starts of H2* fell apart as they relaxed on the learned potential PET-MAD, so the simulation lets it split and rejoin with no saddle, beside any path that has one. DFT didn't test that.", "reaction_energy_eV": {"rev-vdW-DF2": 0.81, "r²SCAN+rVV10": 0.92, "optB88-vdW": 0.74, "RPBE": 0.74}}, {"step": "H2* → H2(g)", "times": "4", "rev-vdW-DF2": [0.53, 0.53, 9.0, 9.9, 10.5], "r²SCAN+rVV10": [0.68, 0.68, 7.4, 8.6, 9.4], "optB88-vdW": [0.47, 0.47, 9.6, 10.4, 10.9], "RPBE": [0.32, 0.32, 11.3, 11.8, 12.1], "log10_prefactor": 14.6}, {"step": "Ru* → Ru(s)", "reaction_energy_eV": {"rev-vdW-DF2": -0.82, "r²SCAN+rVV10": -0.86, "optB88-vdW": -0.75, "RPBE": -0.7}}]}, {"dose": "H2", "sum": "2 CHCC* + 5 H2(g) → 3 C2H4(g)", "steps": [{"step": "H2(g) → H2*", "times": "5", "rev-vdW-DF2": [-0.53, 0.0, 5.8, 5.7, 5.7], "r²SCAN+rVV10": [-0.68, 0.0, 5.8, 5.7, 5.7], "optB88-vdW": [-0.47, 0.0, 5.8, 5.7, 5.7], "RPBE": [-0.32, 0.0, 5.8, 5.7, 5.7]}, {"step": "H2* → 2 H*, with no saddle by assumption", "times": "5", "note": "Many starts of H2* fell apart as they relaxed on the learned potential PET-MAD, so the simulation lets it split and rejoin with no saddle, beside any path that has one. DFT didn't test that.", "reaction_energy_eV": {"rev-vdW-DF2": -0.81, "r²SCAN+rVV10": -0.92, "optB88-vdW": -0.74, "RPBE": -0.74}}, {"step": "CHCC* + H* → CH2CC*", "times": "2", "rev-vdW-DF2": [0.24, 0.72, 5.2, 6.6, 7.5], "r²SCAN+rVV10": [0.31, 0.79, 4.4, 6.0, 7.0], "optB88-vdW": [0.12, 0.72, 5.3, 6.6, 7.6], "RPBE": [0.1, 0.71, 5.3, 6.7, 7.7], "bonds_at_the_saddle": "C–H 1.56 Å", "log10_prefactor": 12.9}, {"step": "CH2CC* + H* → CH3CC*", "times": "2", "rev-vdW-DF2": [0.06, 0.73, 5.4, 6.8, 7.8], "r²SCAN+rVV10": [0.19, 0.81, 4.6, 6.1, 7.2], "optB88-vdW": [-0.02, 0.74, 5.4, 6.8, 7.8], "RPBE": [-0.18, 0.68, 6.0, 7.3, 8.2], "bonds_at_the_saddle": "C–H 1.55 Å", "log10_prefactor": 13.3}, {"step": "CH3CC* → CH3C* + C*", "times": "2", "rev-vdW-DF2": [-0.88, 0.58, 7.5, 8.5, 9.3], "r²SCAN+rVV10": [-1.04, 0.55, 7.8, 8.8, 9.5], "optB88-vdW": [-0.75, 0.69, 6.4, 7.6, 8.5], "RPBE": [-0.71, 0.67, 6.7, 7.8, 8.7], "bonds_at_the_saddle": "C–C 1.88 Å", "log10_prefactor": 13.7}, {"step": "CH3C* → CH2C* + H*", "times": "2", "rev-vdW-DF2": [0.04, 0.61, 7.1, 8.0, 8.7], "r²SCAN+rVV10": [-0.03, 0.6, 7.2, 8.1, 8.8], "optB88-vdW": [0.12, 0.67, 6.4, 7.5, 8.2], "RPBE": [0.21, 0.72, 5.9, 7.1, 7.9], "bonds_at_the_saddle": "C–H 1.66 Å", "log10_prefactor": 13.4}, {"step": "CH2C* → CHC* + H*", "times": "2", "rev-vdW-DF2": [-0.31, 0.39, 10.2, 10.7, 11.1], "r²SCAN+rVV10": [-0.41, 0.37, 10.4, 10.9, 11.2], "optB88-vdW": [-0.2, 0.46, 9.4, 10.0, 10.5], "RPBE": [-0.21, 0.46, 9.4, 10.1, 10.5], "bonds_at_the_saddle": "C–H 1.52 Å", "log10_prefactor": 14.1}, {"step": "CHC* + H* → C2H2*", "times": "4", "rev-vdW-DF2": [0.27, 0.83, 4.2, 5.8, 6.9], "r²SCAN+rVV10": [0.35, 0.93, 3.2, 5.0, 6.2], "optB88-vdW": [0.2, 0.78, 4.8, 6.3, 7.3], "RPBE": [0.2, 0.81, 4.5, 6.0, 7.1], "bonds_at_the_saddle": "C–H 1.49 Å", "log10_prefactor": 13.1}, {"step": "C2H2* + H* → CH2CH*", "times": "3", "rev-vdW-DF2": [0.68, 0.76, 4.7, 6.3, 7.3], "r²SCAN+rVV10": [0.77, 0.88, 3.6, 5.3, 6.4], "optB88-vdW": [0.56, 0.67, 5.8, 7.1, 8.0], "RPBE": [0.54, 0.74, 5.1, 6.5, 7.5], "bonds_at_the_saddle": "C–H 1.52 Å", "log10_prefactor": 13.0}, {"step": "CH2CH* + H* → C2H4*", "times": "3", "rev-vdW-DF2": [0.28, 0.62, 6.2, 7.4, 8.2], "r²SCAN+rVV10": [0.34, 0.69, 5.6, 6.8, 7.7], "optB88-vdW": [0.21, 0.62, 6.3, 7.4, 8.2], "RPBE": [0.24, 0.66, 5.9, 7.1, 8.0], "bonds_at_the_saddle": "C–H 1.53 Å", "log10_prefactor": 12.9}, {"step": "C2H4* → C2H4(g)", "times": "3", "rev-vdW-DF2": [1.64, 1.64, -0.6, 2.4, 4.5], "r²SCAN+rVV10": [1.9, 1.9, -3.4, 0.1, 2.6], "optB88-vdW": [1.51, 1.51, 0.8, 3.6, 5.5], "RPBE": [0.77, 0.77, 8.6, 10.1, 11.0], "log10_prefactor": 16.9}, {"step": "C2H2* → 2 CH*", "rev-vdW-DF2": [-1.2, 0.38, 9.4, 10.0, 10.5], "r²SCAN+rVV10": [-1.32, 0.38, 9.4, 10.0, 10.5], "optB88-vdW": [-1.14, 0.42, 8.9, 9.6, 10.1], "RPBE": [-1.13, 0.41, 9.0, 9.7, 10.2], "bonds_at_the_saddle": "C–C 1.82 Å", "log10_prefactor": 13.3}, {"step": "CH* + C* → CHC*", "times": "2", "rev-vdW-DF2": [1.05, 1.58, -3.8, -0.8, 1.3], "r²SCAN+rVV10": [1.2, 1.72, -5.2, -2.0, 0.2], "optB88-vdW": [0.97, 1.55, -3.5, -0.6, 1.4], "RPBE": [0.96, 1.52, -3.1, -0.3, 1.7], "bonds_at_the_saddle": "C–C 1.92 Å", "log10_prefactor": 13.1}]}]}, "competing_reactions": {"fastest_steps_of_each_reactant_and_ligand": {"Ru(dmbd)(CO)3*": [{"step": "Ru(dmbd)(CO)3* → Ru(dmbd)(CO)2* + CO*", "rev-vdW-DF2": [-0.62, 0.03, 12.5, 12.6, 12.6], "r²SCAN+rVV10": [-0.6, 0.03, 12.5, 12.5, 12.6], "optB88-vdW": [-0.59, 0.01, 12.7, 12.7, 12.7], "RPBE": [-0.86, 0.0, 13.0, 13.1, 13.1], "bonds_at_the_saddle": "Ru–C 2.38 Å", "log10_prefactor": 12.8}, {"step": "Ru(dmbd)(CO)3* → Ru(CH3C(CH)C(CH2)CH3)(CO)3* + H*", "values": "as above"}, {"step": "Ru(dmbd)(CO)3* → Ru(CO)3* + dmbd*", "note": "Its top isn't a converged saddle, but is held where a learned potential's was.", "rev-vdW-DF2": [-0.37, 0.6, 8.5, 9.6, 10.4], "r²SCAN+rVV10": [-0.34, 0.65, 8.0, 9.2, 10.0], "optB88-vdW": [-0.35, 0.55, 9.1, 10.1, 10.8], "RPBE": [-0.43, 0.56, 9.0, 10.0, 10.7], "log10_prefactor": 14.9}, {"step": "Ru(dmbd)(CO)3* → Ru(dmbd)(CO)3(g)", "rev-vdW-DF2": [4.44, 4.44, -27.5, -19.1, -13.3], "r²SCAN+rVV10": [5.17, 5.17, -35.3, -25.5, -18.7], "optB88-vdW": [4.16, 4.16, -24.6, -16.7, -11.2], "RPBE": [1.48, 1.48, 4.0, 6.9, 8.9], "log10_prefactor": 19.9}], "H2*": [{"step": "H2* → 2 H*", "rev-vdW-DF2": [-0.81, 0.03, 13.0, 13.1, 13.1], "r²SCAN+rVV10": [-0.92, 0.02, 13.0, 13.1, 13.1], "optB88-vdW": [-0.74, 0.05, 12.9, 12.9, 12.9], "RPBE": [-0.74, 0.04, 13.0, 13.0, 13.0], "bonds_at_the_saddle": "H–H 1.07 Å", "log10_prefactor": 13.3}, {"step": "H2* → H2(g)", "values": "as above"}], "dmbd*": [{"step": "dmbd* → CH3C(CH)C(CH2)CH3* + H*", "rev-vdW-DF2": [-0.45, 0.31, 11.8, 12.0, 12.2], "r²SCAN+rVV10": [-0.56, 0.27, 12.2, 12.4, 12.5], "optB88-vdW": [-0.27, 0.48, 9.9, 10.5, 11.0], "RPBE": [-0.24, 0.53, 9.4, 10.1, 10.6], "bonds_at_the_saddle": "C–H 1.57 Å", "log10_prefactor": 14.7}, {"step": "dmbd* → dmbd(g)", "rev-vdW-DF2": [2.74, 2.74, -10.8, -5.7, -2.1], "r²SCAN+rVV10": [3.13, 3.13, -14.9, -9.1, -5.0], "optB88-vdW": [2.61, 2.61, -9.3, -4.4, -1.1], "RPBE": [1.04, 1.04, 7.4, 9.3, 10.6], "log10_prefactor": 18.5}], "CO*": [{"step": "CO* → C* + O*", "rev-vdW-DF2": [-0.78, 1.51, -3.3, -0.5, 1.4], "r²SCAN+rVV10": [-0.95, 1.5, -3.2, -0.5, 1.4], "optB88-vdW": [-0.69, 1.59, -4.1, -1.3, 0.8], "RPBE": [-0.52, 1.73, -5.6, -2.5, -0.3], "bonds_at_the_saddle": "C–O 1.76 Å", "log10_prefactor": 12.7}, {"step": "CO* → CO(g)", "values": "as above"}]}, "the_precursor_alone": {"about": "One dose and purge of the precursor on the clean face at 400 °C, in rev-vdW-DF2's simulation.", "gases_given_off_less_taken_up_per_nm2": {"H2(g)": 11, "CO(g)": 8.2, "Ru(dmbd)(CO)3(g)": -2.7, "dmbd(g)": 0.11}, "left_on_each_nm2": {"CHCC*": 5.0, "C2*": 0.31}, "one_of_its_routes": "Ru(dmbd)(CO)3(g) → Ru(s) + 2 CHCC* + 3 CO(g) + 4 H2(g)", "steps": [{"step": "Ru(dmbd)(CO)3(g) → Ru(dmbd)(CO)3*", "values": "as above"}, {"step": "Ru(dmbd)(CO)3* → Ru(CH3C(CH)C(CH2)CH3)(CO)3* + H*", "values": "as above"}, {"step": "Ru(CH3C(CH)C(CH2)CH3)(CO)3* → Ru(CO)3* + CH3C(CH)C(CH2)CH3*", "values": "as above"}, {"step": "CH3C(CH)C(CH2)CH3* → CH3C(CH)C(CH)CH3* + H*", "values": "as above"}, {"step": "CH3C(CH)C(CH)CH3* → CH3C(C)C(CH)CH3* + H*", "values": "as above"}, {"step": "CH3C(C)C(CH)CH3* → CH3C(C)C(C)CH3* + H*", "values": "as above"}, {"step": "CH3C(C)C(C)CH3* → CH3C(C)C(C)CH2* + H*", "values": "as above"}, {"step": "CH3C(C)C(C)CH2* → CH3C(C)C(C)CH* + H*", "values": "as above"}, {"step": "CH3C(C)C(C)CH* → CH2C(C)C(C)CH* + H*", "values": "as above"}, {"step": "CH2C(C)C(C)CH* → CH2CC* + CHCC*", "values": "as above"}, {"step": "Ru(CO)3* → Ru(CO)2* + CO*", "values": "as above"}, {"step": "Ru(CO)2* → Ru(CO)* + CO*", "values": "as above"}, {"step": "CH2CC* → CHCC* + H*", "values": "as above"}, {"step": "Ru(CO)* → Ru* + CO*", "values": "as above"}, {"step": "CO* → CO(g)", "times": "3", "values": "as above"}, {"step": "2 H* → H2*, with no saddle by assumption", "times": "4", "values": "as above"}, {"step": "H2* → H2(g)", "times": "4", "values": "as above"}, {"step": "Ru* → Ru(s)", "values": "as above"}]}, "by_thermodynamics": {"about": "Each reactant's most favourable overall reaction by itself or with the film, whatever its rate, among the calculated solids and this network's gases, by rev-vdW-DF2's free energy at 300 °C.", "Ru(dmbd)(CO)3": {"reaction": "Ru(dmbd)(CO)3(g) → Ru(s) + 5 C(s) + 3/2 CO2(g) + 5/2 CH4(g)", "electronic energy, and free energy at 200, 300 and 400 °C with each gas at 1 bar, in eV": {"rev-vdW-DF2": [-3.3, -4.96, -5.27, -5.58], "r²SCAN+rVV10": [-3.36, -5.02, -5.33, -5.63], "optB88-vdW": [-3.24, -4.9, -5.21, -5.51], "RPBE": [-2.76, -4.42, -4.73, -5.03]}, "agreement": "The functionals agree on the sign at 300 °C, where they differ by up to 0.60 eV, or 12% of its mean size."}, "H2": "none"}, "decomposition_in_the_gas": {"method": "Single points in Gaussian bases in our DFT code, on PBE0-D3(BJ) structures, for the single steps that a search with the learned potential OrbMol-v2 found likeliest. Saddles have transition-state theory's rates, and bonds that break without one a ceiling, from rejoining at every collision. The rates are for 10 Pa of the vapour in 100 Pa of N2, and are forward ones alone, so less is lost where the products rejoin. Surfaces, chains and routes of several steps aren't counted, and can be far faster. Against 5 measured rates of silanes' and aluminium alkyls' eliminations at high pressure, the rates were off by a mean factor of 18.1 in ωB97M-V, 19.8 in PBE0-D3(BJ) and 86.0 in r²SCAN-D4. As free-energy barriers, in ωB97M-V, 8 differences between them of over 0.2 eV (0.68 on average) were 29% off, and 100% had the right sign. So ωB97M-V missed our pass mark (tenfold, with differences under 50% off and 85% right in sign). No transition metal's rate was checked, nor the slowing at low pressure. These rates aren't in the simulation.", "Ru(dmbd)(CO)3": {"fastest_at_400_°C": "Ru(dmbd)(CO)3 → Ru(dmbd)(CO)2 + CO", "log10 of a ceiling on the calculated channels' forward rate per second at 200, 300 and 400 °C": {"ωB97M-V": [0.7, 3.8, 5.8], "PBE0-D3(BJ)": [-1.4, 2.1, 4.5], "r²SCAN-D4": [-1.9, 1.7, 4.2], "ωB97M(2)": [-1.0, 2.4, 4.8], "CCSD(T)": [0.2, 3.4, 5.5]}}, "H2": {"fastest_at_400_°C": "H2 → 2 H", "log10 of a ceiling on the calculated channels' forward rate per second at 200, 300 and 400 °C": {"ωB97M-V": [-39.8, -31.6, -25.8], "PBE0-D3(BJ)": [-38.0, -30.1, -24.5], "r²SCAN-D4": [-39.4, -31.3, -25.6], "ωB97M(2)": [-39.8, -31.6, -25.8], "CCSD(T)": [-40.2, -31.9, -26.1]}}}}, "simulated_growth": {"about": "Simulated every 25 °C. Growth is the metal's atoms a nm² in the last cycle, and counts from 0.15. It's unlimited, as in chemical vapour deposition, if it's over 30 or if a dose of the precursor by itself still deposits over a quarter as much after 200 to 1,900 s of it, on the shared steps, which lack any traps or routes that this cycle's add. That deposit may then still be changing, by tenfold or more. What one reactant deposits otherwise is named at about that share, and etching is a net loss of the metal. Such rates assume an endless supply of gas. Self-limited growth needn't be saturated, since the cycle may clear the residues that stop a reactant by itself. A window is where growth is self-limited, the metal's share of the deposit is within 9 at.% of the film's, the precursor doesn't go on depositing with its residues, and no foreign solid is named. One is named only if it's favoured at the end of every dose (in unlimited growth, of the precursor's), among the elements and the incomplete set of compounds, nearly all binary, that were calculated. The face also has to hold over one atom a nm² of each of its foreign elements, even if only in whole ligands, so a solid may be favoured within a window too. Of several, the one that gains most for each of its atoms is named, though another may be more stable. All four functionals put every checked deposition from a halide, a carbonyl or RuO4 too far uphill, by about half of its enthalpy's mean size, so a lack of growth, or etching, may be false even where they agree.", "doubt": "As the precursor lands, a ligand already lets go of much of its hold on the metal, so its binding includes that, and its first barriers aren't those of the whole molecule. Whether a search finds such a form is partly chance, and can make similar precursors' binding differ by over 2 eV. The precursor's carbon has no sink in the model's main runs, so any that stays shuts the face, and limits the growth by assumption. A lack of deposition by the precursor alone, or a window's upper end, is therefore no sign that it's stable. In the other limit, if its carbon can also become graphite with no barrier, which may be too easy, the precursor alone first goes on depositing at 275 °C in rev-vdW-DF2. Only bare C atoms and chains become graphite, so any other fragments can jam the face, and delay that by over 100 K.", "rev-vdW-DF2": {"outcomes": {"50 °C": "no growth of Ru", "75 to 175 °C": "no growth of Ru, with solid C favoured", "200 to 650 °C": "self-limited growth, with solid C favoured"}, "°C": [100, 150, 200, 250, 300, 350, 400], "Ru in a cycle": [0, 0.023, 0.17, 0.42, 0.52, 0.52, 0.53], "Ru from the precursor alone, with no sink for its carbon": [0, 0, 0, 0, 0, 0, 0], "Ru from the precursor alone, if its residues can form solids, and its carbon graphite, with no barrier": [0, 0, 0, 0.0083, 2.7, 3.6, 15], "C left in broken ligands by its first dose": [10, 16, 16, 16, 16, 16, 16], "at_175_°C_where_the_cycles_give_no_growth": {"left_on_each_nm2": {"CHCC*": 4.5, "H*": 0.9, "CHC*": 0.7, "CH*": 0.42}, "most_limiting_step": "CH2CH* + H* → C2H4*, in the dose and purge of H2. Its barrier on the bare face is 0.62 eV. Made ten times faster both ways, it raises the growth a few cycles later from 0.057 to 0.26, the most of 27 tried that pile up no residue. Over the last 20 of 200 more cycles the mean growth is 0.26 with that haste, and 0.057 without."}}, "r²SCAN+rVV10": {"outcomes": {"50 to 75 °C": "no growth of Ru", "100 to 175 °C": "no growth of Ru, with solid C favoured", "200 to 650 °C": "self-limited growth, with solid C favoured"}, "°C": [100, 150, 200, 250, 300, 350, 400], "Ru in a cycle": [0, 0.02, 0.19, 0.78, 0.97, 0.99, 1.0], "Ru from the precursor alone, with no sink for its carbon": [0.0064, 0, 0, 0, 0, 0, 0], "Ru from the precursor alone, if its residues can form solids, and its carbon graphite, with no barrier": [0.0064, 0, 0, 0, 2.7, 3.0, 7.4], "C left in broken ligands by its first dose": [9.1, 13, 16, 16, 16, 16, 16], "at_175_°C_where_the_cycles_give_no_growth": {"left_on_each_nm2": {"H*": 4.4, "CHCC*": 4.0, "CHC*": 1.2, "CH*": 0.73}, "most_limiting_step": "CH2CH* + H* → C2H4*, in the dose and purge of H2. Its barrier on the bare face is 0.69 eV. Made ten times faster both ways, it raises the growth a few cycles later from 0.049 to 0.18, the most of 26 tried that pile up no residue. Over the last 20 of 200 more cycles the mean growth is 0.18 with that haste, and 0.049 without."}}, "optB88-vdW": {"outcomes": {"50 °C": "no growth of Ru", "75 to 200 °C": "no growth of Ru, with solid C favoured", "225 to 650 °C": "self-limited growth, with solid C favoured"}, "°C": [100, 150, 200, 250, 300, 350, 400], "Ru in a cycle": [0, 0.043, 0.11, 0.3, 0.5, 0.57, 0.69], "Ru from the precursor alone, with no sink for its carbon": [0, 0, 0, 0, 0, 0, 0], "Ru from the precursor alone, if its residues can form solids, and its carbon graphite, with no barrier": [0, 0, 0, 0, 2.8, 3.0, 6.7], "C left in broken ligands by its first dose": [9.3, 16, 16, 16, 16, 16, 16], "at_200_°C_where_the_cycles_give_no_growth": {"left_on_each_nm2": {"CHCC*": 4.9, "C*": 0.17, "CH*": 0.15, "CHC*": 0.12}, "most_limiting_step": "CH2CH* + H* → C2H4*, in the dose and purge of H2. Its barrier on the bare face is 0.62 eV. Made ten times faster both ways, it raises the growth a few cycles later from 0.11 to 0.46, the most of 28 tried that pile up no residue. Over the last 20 of 200 more cycles the mean growth is 0.46 with that haste, and 0.11 without."}}, "RPBE": {"outcomes": {"50 to 525 °C": "no growth of Ru, with solid C favoured", "550 to 650 °C": "no growth of Ru"}, "°C": [100, 150, 200, 250, 300, 350, 400], "Ru in a cycle": [0, 0, 0, 0, 0, 0, 0.0073], "Ru from the precursor alone, with no sink for its carbon": [0, 0, 0, 0, 0, 0, 0], "Ru from the precursor alone, if its residues can form solids, and its carbon graphite, with no barrier": [0, 0, 0.49, 5.5, 170, 100, 30], "C left in broken ligands by its first dose": [12, 16, 16, 14, 11, 6.5, 4.5], "at_400_°C_where_the_cycles_give_no_growth": {"left_on_each_nm2": {"C*": 4.5}, "most_limiting_step": "Ru(dmbd)(CO)3* → Ru(dmbd)(CO)2* + CO*, in the dose and purge of Ru(dmbd)(CO)3. Its barrier on the bare face is 0.00 eV. Made ten times faster both ways, it raises the growth a few cycles later from 0.0073 to 0.022, the most of 23 tried that pile up no residue. Over the last 20 of 200 more cycles the mean growth is 0.021 with that haste, and 0.0073 without."}}, "rev-vdW-DF2, if every adsorbate crowds every other": {"50 to 475 °C": "no growth of Ru, with solid C favoured", "500 to 650 °C": "self-limited growth, with solid C favoured"}}, "one_simulated_cycle": {"about": "Cycle 3 of rev-vdW-DF2's simulation at 300 °C, on each nm². Only the largest amounts are given.", "doses": [{"dose": "Ru(dmbd)(CO)3", "gases_given_off_less_taken_up": {"H2(g)": 1.8, "CO(g)": 1.6, "Ru(dmbd)(CO)3(g)": -0.52, "dmbd(g)": 0.013}, "left_after_its_purge": {"CHCC*": 5.2}}, {"dose": "H2", "gases_given_off_less_taken_up": {"H2(g)": -2.4, "C2H4(g)": 1.5, "CH4(g)": 0.061}, "left_after_its_purge": {"CHCC*": 3.7, "C*": 1.6}}]}, "simulated_window_up_to_400_°C": {"rev-vdW-DF2": "none", "r²SCAN+rVV10": "none", "optB88-vdW": "none", "RPBE": "none", "agreement": "No functional has one.", "rev-vdW-DF2, if every adsorbate crowds every other": "none", "self-limited growth, without the window's other conditions": {"rev-vdW-DF2": "200 to 400 °C", "r²SCAN+rVV10": "200 to 400 °C", "optB88-vdW": "225 to 400 °C", "RPBE": "none"}}}